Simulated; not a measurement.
{"formula": "NaTl3Nb4O9(PO4)2", "space_group": "Ama2", "property": "electric field gradients and quadrupole couplings", "method": {"name": "r²SCAN", "program": "dft", "known_error": "In our tests on 74 crystals, 83 quadrupole couplings of various elements lay typically 10% from the measured ones, and within 25% four times in five, though small ones can be far off."}, "notes": ["The gradients are for atoms at rest. Vzz is the tensor's principal value of largest size. A coupling is the size of eQVzz/h, for the isotope's tabulated quadrupole moment Q (Stone, IAEA, INDC(NDS)-0833, 2021). A site's number counts its element's sites in the structure's order.", "Spin–orbit coupling is left out, which can move the gradients at and beside Tl. In our tests it moved some heavy elements' by next to nothing, and Bi's in Bi₂Se₃ by over half.", "We haven't compared a gradient at Tl1, Tl2 and Tl3 with measurement, so the known error doesn't cover it.", "The remaining notes are on the crystal's structure and ground state.", "The gap in r²SCAN is typically 20 to 30% too narrow, by our tests."], "caution": "Some of these results are doubtful; see the notes after them.", "structure": {"cell": {"a": 7.363, "b": 21.387, "c": 9.911}, "sites": [["Na", "4a", 0, 0, -0.0011], ["Tl", "4b", 0.25, 0.0282, 0.2905], ["Tl", "4b", 0.25, 0.1986, 0.1163], ["Tl", "4b", 0.25, 0.3606, 0.3025], ["Nb", "4a", 0, 0, 0.629], ["Nb", "4b", 0.25, 0.2366, 0.721], ["Nb", "8c", -0.0004, 0.3463, 0.9391], ["P", "4b", 0.25, 0.0876, 0.8575], ["P", "4b", 0.25, 0.385, 0.6631], ["O", "4b", 0.25, 0.0747, 0.0077], ["O", "4b", 0.25, 0.1501, 0.3647], ["O", "4b", 0.25, 0.1594, 0.8338], ["O", "4b", 0.25, 0.3157, 0.6099], ["O", "4b", 0.25, 0.3541, 0.9931], ["O", "4b", 0.25, 0.4297, 0.5447], ["O", "4b", 0.25, 0.4718, 0.1584], ["O", "8c", 0.0427, 0.065, 0.5048], ["O", "8c", 0.0618, 0.2723, 0.8298], ["O", "8c", 0.0672, 0.1972, 0.5945], ["O", "8c", 0.0751, 0.0613, 0.7927], ["O", "8c", 0.0785, 0.3934, 0.7516]], "relaxed_in": "r²SCAN", "starting_structure": "a measured one from the Crystallography Open Database"}, "values": {"sites": {"Na": {"Vzz_1e21_V_per_m2": 1.29, "asymmetry": 0.17, "Vzz_axis": "along c", "isotope": "23Na", "quadrupole_coupling_size_MHz": 3.23, "highest_NQR_line_MHz": 1.62}, "Tl1": {"Vzz_1e21_V_per_m2": -11.6, "asymmetry": 0.06}, "Tl2": {"Vzz_1e21_V_per_m2": 10.2, "asymmetry": 0.79}, "Tl3": {"Vzz_1e21_V_per_m2": 5.67, "asymmetry": 0.27}, "Nb1": {"Vzz_1e21_V_per_m2": -8.22, "asymmetry": 0.39, "isotope": "93Nb", "quadrupole_coupling_size_MHz": 63.6, "highest_NQR_line_MHz": 10.5}, "Nb2": {"Vzz_1e21_V_per_m2": 7.11, "asymmetry": 0.6, "isotope": "93Nb", "quadrupole_coupling_size_MHz": 55.0, "highest_NQR_line_MHz": 8.9}, "Nb3": {"Vzz_1e21_V_per_m2": -7.84, "asymmetry": 0.27, "isotope": "93Nb", "quadrupole_coupling_size_MHz": 60.6, "highest_NQR_line_MHz": 10.0}, "P1": {"Vzz_1e21_V_per_m2": -2.7, "asymmetry": 0.52}, "P2": {"Vzz_1e21_V_per_m2": -2.94, "asymmetry": 0.61}, "O1": {"Vzz_1e21_V_per_m2": 7.83, "asymmetry": 0.19, "isotope": "17O", "quadrupole_coupling_size_MHz": 4.85, "highest_NQR_line_MHz": 1.44}, "O2": {"Vzz_1e21_V_per_m2": -0.59, "asymmetry": 0.08, "isotope": "17O", "quadrupole_coupling_size_MHz": 0.365, "highest_NQR_line_MHz": 0.109}, "O3": {"Vzz_1e21_V_per_m2": 9.08, "asymmetry": 0.07, "isotope": "17O", "quadrupole_coupling_size_MHz": 5.62, "highest_NQR_line_MHz": 1.69}, "O4": {"Vzz_1e21_V_per_m2": 8.44, "asymmetry": 0.18, "isotope": "17O", "quadrupole_coupling_size_MHz": 5.22, "highest_NQR_line_MHz": 1.56}, "O5": {"Vzz_1e21_V_per_m2": -0.52, "asymmetry": 0.85, "isotope": "17O", "quadrupole_coupling_size_MHz": 0.324, "highest_NQR_line_MHz": 0.088}, "O6": {"Vzz_1e21_V_per_m2": 7.91, "asymmetry": 0.17, "isotope": "17O", "quadrupole_coupling_size_MHz": 4.9, "highest_NQR_line_MHz": 1.46}, "O7": {"Vzz_1e21_V_per_m2": -2.81, "asymmetry": 0.3, "isotope": "17O", "quadrupole_coupling_size_MHz": 1.74, "highest_NQR_line_MHz": 0.514}, "O8": {"Vzz_1e21_V_per_m2": 1.69, "asymmetry": 0.98, "isotope": "17O", "quadrupole_coupling_size_MHz": 1.04, "highest_NQR_line_MHz": 0.277}, "O9": {"Vzz_1e21_V_per_m2": 1.28, "asymmetry": 0.67, "isotope": "17O", "quadrupole_coupling_size_MHz": 0.792, "highest_NQR_line_MHz": 0.221}, "O10": {"Vzz_1e21_V_per_m2": -1.41, "asymmetry": 0.15, "isotope": "17O", "quadrupole_coupling_size_MHz": 0.871, "highest_NQR_line_MHz": 0.26}, "O11": {"Vzz_1e21_V_per_m2": 9.08, "asymmetry": 0.2, "isotope": "17O", "quadrupole_coupling_size_MHz": 5.62, "highest_NQR_line_MHz": 1.67}, "O12": {"Vzz_1e21_V_per_m2": 8.77, "asymmetry": 0.21, "isotope": "17O", "quadrupole_coupling_size_MHz": 5.43, "highest_NQR_line_MHz": 1.61}}}, "ground_state": {"method": "r²SCAN", "program": "dft", "energy_above_hull_meV_per_atom": 0, "magnetic_order": "none"}, "notes_on_the_results": {"notes": ["Where the asymmetry is near 1, Vzz's sign and axis say little."]}, "run_times": {"this_property": ["r²SCAN single point with electric field gradients (54 atoms, 48 k-points): 42 s on 16 vCPUs (AMD EPYC)."]}}